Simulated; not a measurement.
{"formula": "SrNi2Ir3", "space_group": "P6/mmm", "property": "magnetic ground state among collinear orders", "method": {"name": "r²SCAN", "program": "dft", "known_error": "On metals of V to Ni other than oxides and halides in our tests, it told rightly whether a magnet has a net moment or is an antiferromagnet in 82 of 96, made strong magnets' net moments 14% too large on average, and gave moments to 13 of 22 that have no magnetic order. Its competing phases and elements may have used any of our builds. Put on one zero, their energies agreed within 0.13 meV per atom in nine of ten, but about one magnetic run in fifty ended in another state."}, "notes": ["The values leave out spin–orbit coupling."], "structure": {"cell": {"a": 5.278, "c": 4.028}, "sites": [["Sr", "1a", 0, 0, 0], ["Ni", "2c", "1/3", "2/3", 0], ["Ir", "3g", 0.5, 0, 0.5]], "relaxed_in": "r²SCAN", "starting_structure": "a calculated one from the Open Quantum Materials Database"}, "values": {"magnetic_order": "none", "kind_of_order_is_decided_in_this_method": true, "net_moment_μB_per_formula_unit": 0.0}, "ground_state": {"method": "r²SCAN", "program": "dft", "energy_above_hull_meV_per_atom": 33}, "notes_on_the_results": {"notes": ["No lower state came from starting with parallel or opposed spins."]}}